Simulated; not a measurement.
{"formula": "BaYIn", "space_group": "P4/nmm", "property": "optical response and colour of a metal", "method": {"name": "r²SCAN", "program": "dft", "known_error": "In our tests on 21 metals, its reflectance near 633 nm missed the measured one by 4 percentage points in the median, but by 19 to 28 in copper, TiN and AuAl₂, and in an earlier test by 38 in VN."}, "notes": ["The spectrum is that of independent particles, without local fields or spin–orbit coupling. The free electrons' damping isn't calculated, but taken as 0.1 eV. The transitions between bands are smeared by 0.1 eV, and their lifetimes, which would smooth peaks and dips, are left out.", "A reflectance is a flat surface's at normal incidence, and the colour is that of its mirror reflection in daylight. They and ε are means over polarisations. The film is free-standing and has that mean ε, and the sunlight is AM1.5G. The sphere is far smaller than the wavelength, and a value for a range is a mean over photon energy. The dip is the lowest clear local minimum from 390 to 750 nm, and its place is only rough."], "caution": "Some of these results are doubtful; see the notes after them.", "structure": {"origin_choice": 2, "cell": {"a": 5.347, "c": 8.146}, "sites": [["Ba", "2c", 0.25, 0.25, 0.3617], ["Y", "2a", 0.75, 0.25, 0], ["In", "2c", 0.25, 0.25, 0.7946]], "relaxed_in": "r²SCAN", "starting_structure": "a calculated one from the Alexandria database"}, "values": {"unscreened_plasma_energy_of_free_electrons_eV": null, "polarisation_of_plasmon_and_onset": "none, as they are those of the mean ε", "lowest_plasmon_eV": null, "interband_onset_eV": null, "reflectance_percent": {"450 nm": 45, "550 nm": 48, "633 nm": 48, "650 nm": 49}, "permittivity_at_633_nm": {"ε1": 3.2, "ε2": 16}, "dip_in_reflectance": {"wavelength_nm": 410, "reflectance_percent": 42}, "interband_ε2": {"0.5 eV": 19, "0.75 eV": 19, "1 eV": 22, "1.25 eV": 18, "1.5 eV": 15, "2 eV": 16, "3 eV": 9.0, "5 eV": 5.1}, "colour_CIELAB": {"L*": 75, "a*": -2, "b*": 3, "C*": 4}, "sunlight_absorbed_by_an_opaque_piece_percent": 53, "daylight_through_a_10_nm_film_percent": 29, "width_of_hyperbolic_range_eV": 0.0, "absorption_of_a_small_sphere_in_water_um2_per_um3": {"400 to 700 nm": 20, "700 to 1350 nm": 5.6}, "mean_interband_ε2_from_800_to_2500_nm": 19}, "ground_state": {"method": "r²SCAN", "program": "dft", "energy_above_hull_meV_per_atom": 10, "magnetic_order": "none"}, "notes_on_the_results": {"notes": ["In this method it is a semimetal, whose few free carriers depend on how the Fermi level is smeared. Their plasma energy comes out about 0.9 eV (0.8 across c and 1.1 along c), which is too rough to count as a value, and the plasmon gets none either.", "Up to 8 eV, the mean ε₂ of the transitions between bands has local peaks of 24 at 0.9 eV, 19 at 1.8 eV and 5.6 at 4.8 eV. It is already over 1 at 0.3 eV, the lowest energy that is looked at, so no onset is given.", "At 633 nm, by axis, ε is 6.0 + 17i across c and −2.5 + 13i along c. Depending on the polarisation, it reflects 47% across c and 51% along c, a contrast of 4 points.", "Between 0.5 and 5 eV, a small sphere of it in water absorbs with its most prominent peak at 4.07 eV, where its cross-section for each volume is 95 μm² per μm³ and ε is −2.4 + 3.9i for the polarisation that absorbs most. The sphere's plasmon needs ε₁ near −3.5 and a small ε₂.", "From 1.78 eV to 2.04 eV, ε₁ is negative for one polarisation and positive for another, and that is the widest of several such stretches. But to count as hyperbolic it has to be larger in size than ε₂ in both, and no such range is 0.05 eV wide. Within that stretch it comes nearest at 1.92 eV, where ε is 6.3 + 17i across c and −3.5 + 15i along c."]}, "run_times": {"this_property": ["r²SCAN single point with independent-particle optics (6 atoms, 256 k-points, 82 empty bands, k·p interpolation between the k-points): 37 min on 4 vCPUs (Intel Xeon)."]}}